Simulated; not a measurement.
{"formula": "Na3AgPu2S6", "space_group": "C2/m", "property": "effective masses", "method": {"name": "r²SCAN without spin–orbit coupling or phonons, as the bare bands' conductivity masses, averaged over each edge's carriers at 300 K", "program": "The DFT code and BoltzTraP2 26.3.1", "known_error": "We have no test on magnets or on bands as narrow as its electrons', whose masses depend strongly on the functional, and whose real carriers often hop as small polarons."}, "notes": ["A carrier's mass is the harmonic mean over directions.", "The distance to the next band is the least at one k-point, among the states within 0.1 eV of the edge.", "A density-of-states mass is that of one band with both spins which would hold as many carriers.", "The moments are held in their order, which a real crystal may have lost at 300 K. Another order, even of nearly the same energy, can halve or double a heavy mass.", "In reality an actinide's 5f bands are much changed by spin–orbit coupling and by correlation, which are left out, so the figures for any edge that is made of them are only a rough guide.", "Coordinates of k are in the reciprocal axes of the conventional cell.", "The remaining notes are on the crystal's structure and ground state.", "A partly filled 5f shell has several states in r²SCAN, and a calculation can end in one that is up to 0.1 eV per atom above the lowest, with another gap and another ranking of the magnetic orders.", "r²SCAN puts the filled 5f levels of plutonium too high and the empty ones too low, so the real gap may be much wider than r²SCAN's.", "r²SCAN can choose the wrong magnetic order, or give one to a crystal that really has none."], "caution": "Some of these results are doubtful; see the notes after them.", "values": {"electron_mass_mₑ": 11, "electron_masses_by_direction_mₑ": {"at 10° from a": 5.4, "along b": 19, "at 10° from the normal to the ab plane": 29}, "electron_density_of_states_mass_mₑ": 9.5, "effective_density_of_conduction_states_at_300_K_per_cm3": 7.3e+20, "conduction_bottom_at": "near k = (0.12, 0.04, 0.17)", "distance_to_the_next_conduction_band_of_its_spin_eV": 0.0, "distance_to_the_conduction_bottom_of_the_other_spin_eV": 1.36, "hole_mass_mₑ": 1.6, "hole_masses_by_direction_mₑ": {"along b": 0.99, "at 6° from a": 1.5, "at 6° from the normal to the ab plane": 5.5}, "hole_density_of_states_mass_mₑ": 1.7, "effective_density_of_valence_states_at_300_K_per_cm3": 5.5e+19, "valence_top_at": "zone-boundary point k = (0.5, 0.5, −0.5)", "distance_to_the_next_valence_band_of_its_spin_eV": 0.25, "distance_to_the_valence_top_of_the_other_spin_eV": 0.4}, "structure": {"cell": {"a": 6.836, "b": 11.973, "c": 6.986, "beta": 109.45}, "sites": [["Na", "2a", 0, 0, 0], ["Na", "4g", 0, 0.3404, 0], ["Ag", "2d", 0, 0.5, 0.5], ["Pu", "4h", 0, 0.1668, 0.5], ["S", "4i", 0.227, 0, 0.7308], ["S", "8j", 0.2495, 0.1748, 0.2714]], "relaxed_in": "r²SCAN", "starting_structure": "a calculated one from the Alexandria database"}, "ground_state": {"method": "r²SCAN", "program": "dft", "energy_above_hull_meV_per_atom": 10, "magnetic_order": "ferromagnetic", "kind_of_order_is_decided_in_this_method": false}, "notes_on_the_results": {"notes": ["HSE06 puts the conduction bottom at Γ, so the electrons' masses may differ from these.", "The gap of these bands, 0.36 eV, is well under HSE06's, 1.13, so their edges may be other states than the real ones, or have other shapes.", "The remaining notes are on the crystal's structure and ground state.", "The ground state's moments on plutonium are the spins alone, without the orbital moments that spin–orbit coupling brings. The real moments on plutonium, and their order, may be quite different, or they may vanish.", "The magnetic order is undecided, since the lowest states are too close to rank with confidence."]}, "run_times": {"this_property": ["r²SCAN single point with band energies, 6 runs (12 atoms, 160 k-points, spin-polarised): from 80 s (bands at 68 k-points) to 2.5 min (bands at 320 k-points) on 16 vCPUs, summing to 10 min.", "BoltzTraP2, band interpolation and Boltzmann transport (12 atoms, 11 bands, 581 irreducible k-points): 12 s on 4 vCPUs (AMD EPYC).", "Together these used 2.7 vCPU-hours."]}}